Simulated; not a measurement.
{"formula": "YSc2N3", "space_group": "P-3m1", "property": "point defect", "of": {"defect": "S on N's site", "site": ["N", "1b", 0, 0, 0.5]}, "method": {"name": "HSE06 supercell at one k-point, with the atoms held where r²SCAN left them after a search in PBEsol, and corrected for its size", "program": "VASP 6.6.1, with our DFT code for the band gap and the permittivities, and pydefect 0.10.1 for the correction"}, "notes": ["Only the nearest neighbours are listed, so longer bonds may be left out.", "A shallow level's depth isn't the hybrid's own, since the model takes its mass and permittivity from the study in r²SCAN."], "caution": "Some of these results are doubtful; see the notes after them.", "values": {"host_band_gap_eV": 0.91, "stable_charges": [1, 0], "transition_levels": [{"charges": "+1/0", "above_valence_band_eV": 0.91, "below_conduction_band_eV": 0.0, "kind": "shallow donor"}]}, "structure": {"cell": {"a": 3.278, "c": 8.029}, "sites": [["Y", "1a", 0, 0, 0], ["Sc", "2d", "1/3", "2/3", 0.3404], ["N", "1b", 0, 0, 0.5], ["N", "2d", "1/3", "2/3", 0.8198]], "relaxed_in": "r²SCAN", "starting_structure": "a calculated one from the Open Quantum Materials Database"}, "ground_state": {"method": "r²SCAN", "program": "our DFT code", "energy_above_hull_meV_per_atom": 54, "magnetic_order": "none"}, "notes_on_the_results": {"notes": ["Charges from +1 to −1 were calculated, in a supercell of 54 atoms whose images lie 9.8 Å apart. There, at one mean-value k-point, away from Γ, VASP relaxed ten defect structures with PBEsol, and then, with r²SCAN, the best at each charge that the defect held. A relaxation stops, often at its first step in the second functional, once it is predicted to gain under 4 meV more in the first or 8 meV in the second, and that gain is counted. One that runs out of steps may have up to 50 meV left. The size correction (after Kumagai and Oba) uses a static permittivity of 59. Of two sites it is on the one that is lowest at a charge of +1, by 0.26 eV in PBEsol. Its other charges were started only there, and on another site its levels may differ.", "VASP then ran HSE06 on two of the defect's structures and on the perfect cell, with the atoms held. Those are the states that were stable in r²SCAN or might become so, and the hybrid hasn't tested any other charge. The valence-band top is the perfect cell's highest level, moved by r²SCAN's step from its k-point to the true top, and the gap of 0.9 eV is HSE06's by our DFT code.", "As the Fermi level rises through the gap, the defect's charge goes from +1 to 0. (+1/0) is shallow: no deeper state of its electron was found, and a hydrogen-like model with a calculated band mass of 0.24 free-electron masses binds it by under 0.01 eV. No negative state was found to be stable in the gap.", "Counting from the valence-band top, the study from r²SCAN's energies, in the same gap, has (+1/0) shallow, under 0.01 eV from the conduction-band bottom by a hydrogen-like model.", "At a charge of +1, it has 6 Sc at 2.45 Å, where N had 6 Sc at 2.29 Å.", "In HSE06 some of the charge is in a band at a charge of 0, so that state is left out.", "At a charge of −1 the extra electrons spread widely from each of the search's usual starting structures that settled in PBEsol, whose conduction band lies too low. So three distorted starting structures were relaxed again at a k-point where that band lies 0.16 eV higher. None gave a settled structure with those electrons localised in the gap. A DX centre isn't ruled out.", "These further numbers aren't settled. A state at a charge of 0 isn't counted, since some of the charge is in a band. If it is counted, then by HSE06's own states, at +1 and 0, (+1/0) lies 1.08 eV inside the conduction band. The energy of so spread an electron depends on the cell. At its one k-point, the perfect crystal's lowest empty level lies 1.41 eV above the conduction-band bottom, and the electron gains up to 0.19 eV by exchange with itself.", "The remaining notes are on the crystal's structure and ground state.", "In r²SCAN, a gap as narrow as this crystal's is often half the real one, or less."], "on_the_method": {"known_error": "Twenty donors' levels were 0.13 eV from measured ones on average, but the eight deeper than 0.1 eV were 0.3 off and the worst 1.2."}}, "run_times": {"this_property": ["Our DFT code, r²SCAN single point (6 atoms, 144 k-points): 7 s on 4 vCPUs (Intel Xeon Platinum 8488C).", "Our DFT code, HSE06 single point with band energies (6 atoms, 243 k-points, bands at 1 k-point): 19 s on 16 vCPUs (AMD EPYC).", "Our DFT code, r²SCAN single point with band energies (6 atoms, 243 k-points, bands at 4 k-points): 4 s on 4 vCPUs (Intel Xeon 6975P-C).", "Our DFT code, r²SCAN DFPT Γ-point phonons, permittivity and Born charges with their ground state (6 atoms, 400 k-points, 1,176-point k-mesh for the density and further k-points of its own for the field's response): 26 s on 16 vCPUs (AMD EPYC).", "pydefect, finite-size charge corrections, 10 runs: 2 to 3 s each on 4 vCPUs, summing to 22 s.", "Its runs, timed or not, include those on the perfect crystal, and the semilocal search for the defect's structures."]}}